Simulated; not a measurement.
{"formula": "AlCrSe3", "space_group": "Pnma", "property": "band gap", "method": {"name": "HSE06, without phonons or spin–orbit coupling", "program": "dft", "known_error": "In our tests on 44 magnetic insulators of 3d metals, HSE06 missed the measured gap, mostly an edge of absorption, by 0.7 eV on average, and was usually too wide."}, "notes": ["HSE06 can open a false gap in a magnetic chalcogenide, pnictide or intermetallic compound of V, Cr, Fe, Co or Ni that is really a metal, or make a real gap far too wide: in one of our tests three times the measured one.", "The remaining notes are on the crystal's structure and ground state.", "r²SCAN can choose the wrong magnetic order, or give one to a crystal that really has none."], "caution": "The crystal's structure or ground state is in some doubt; see the notes after the results.", "structure": {"cell": {"a": 10.248, "b": 3.756, "c": 12.445}, "sites": [["Al", "4c", 0.2324, 0.25, 0.2072], ["Cr", "4c", 0.4038, 0.25, 0.8897], ["Se", "4c", 0.2656, 0.25, 0.3947], ["Se", "4c", 0.4077, 0.25, 0.6802], ["Se", "4c", 0.4252, 0.25, 0.0961]], "relaxed_in": "r²SCAN", "starting_structure": "a guess, made by putting other elements into another crystal's structure, and relaxing or resizing it with learned potentials"}, "values": {"band_gap_eV": 1.93, "gap_type": "direct", "valence_top_at": "Γ", "conduction_bottom_at": "Γ", "least_direct_gap_eV": 1.93}, "ground_state": {"method": "r²SCAN", "program": "dft", "energy_above_hull_meV_per_atom": 0, "band_gap_eV": 1.49, "magnetic_order": "ferromagnetic", "kind_of_order_is_decided_in_this_method": false}, "notes_on_the_results": {"notes": ["Both edges belong to the majority spin.", "The remaining notes are on the crystal's structure and ground state.", "The magnetic order is undecided, since the lowest states are too close to rank with confidence."]}, "run_times": {"this_property": ["HSE06 single point with band energies (20 atoms, 24 k-points, bands at 5 k-points, spin-polarised): 77 s on 32 vCPUs (AMD EPYC).", "PBEsol+U single point (20 atoms, 6 k-points, spin-polarised): 14 s on 4 vCPUs (AMD EPYC).", "HSE06 single point (20 atoms, 24 k-points, spin-polarised): 3.9 min on 32 vCPUs (AMD EPYC).", "Together these used 2.8 vCPU-hours."]}}